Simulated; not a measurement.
{"material": "amorphous Si₁O₀.₈N₀.₈ on GaN", "family": "amorphous insulators on GaN and silicon carbide", "design": {"channel": "GaN", "host": "Si", "guest": "Si", "share": 0.3, "nitrogen": 0.5}, "what": "one periodic stack of amorphous Si₁O₀.₈N₀.₈ and GaN(0001), with two interfaces", "formula": "Ga120H18N164O45Si51", "method": "Quenched from the melt with the learned potential PET-MAD, and partly relaxed in r²SCAN with the channel's inner planes held. The barriers use this stack's line-up, HSE06 edges for the channel, and dielectric-dependent PBE0 edges for the vibrating glass. The channel is two mirrored halves, whose backs are capped with hydrogen and face each other across a gap.", "check_against_measurements": {"summary": "Barriers for holes were compared with 18 photoemission values from three groups, mostly of simple oxides on GaN. A change of insulator within one group's values was 0.63 eV off, against 1.03 eV for predicting no change, but among the metal oxides alone it was hardly better than predicting no change. Barriers for electrons failed the same check (1.6 eV off, no better than no change), and oxynitrides, the interface's own dipole and the other properties are unchecked.", "properties": {"barrier for holes": {"bar": "missed, with an error in a change of 0.63 eV, where 0.5 was allowed and predicting no change gives 1.03", "least_change_taken_as_resolved": "0.65 eV"}}, "failed": {"barrier for electrons": "an error in a change of 1.63 eV, against a bar of 0.50 and 1.60 for predicting no change"}}, "known_limit": "Against 12 measured cases on GaN and SiC, ten of this method's conduction edges were within about 0.8 eV, as often high as low. MgO's was about 3 eV too low, and that of an oxide of Al and Ti 1.5 eV too high. So a change in the barrier for electrons between insulators was no better than predicting none.", "caveats": ["By our own rule, a cell is partly crystallised if its cations' strongest Bragg peak is over half a perfect crystal's. Glassy ones have 0.15 to 0.4 of it, and some lie between.", "The hybrid's gaps of these glasses can miss those of real films by about 2 eV either way. Silica's is 9.9 eV against a measured 8.9 (Afanas'ev and Stesmans, 2000), and MgO's barriers on GaN are 2.3 eV for holes and 0.1 for electrons, against a measured 1.2 and 2.8 (Supardan and colleagues, 2019)."], "against_photoemission": "This very pair wasn't compared. In the check's SiO₂ on GaN, the barrier for holes is within 0.1 eV of the median of 2 series of measurements (whose values span 1.2 eV). In the check's Si₃N₄ on GaN, the barrier for holes is 0.53 eV above one group's measured value. Nitrogen moves the valence edge, and this design may miss by another amount.", "quench_ps": 13.8, "partly_crystallised": false, "strongest_bragg_peak_of_the_cations": 0.238, "barriers_ev": {"electrons": 2.397, "holes": 0.877}, "r2scan_gap_at_one_k_point_ev": 1.605, "largest_force_left_ev_angstrom": 0.08, "structure_from_learned_potential": {"lattice_angstrom": [[9.567, 5.524, 0.0], [-9.567, 5.524, 0.0], [0.0, 0.0, 47.605]], "sites_fractional": [["Ga", 0.0037, 0.5016, 0.5883], ["Ga", 0.1666, 0.836, 0.5892], ["Ga", 0.0028, 0.0113, 0.5913], ["Ga", 0.1782, 0.3377, 0.5884], ["Ga", 0.3295, 0.6634, 0.5881], ["Ga", 0.334, 0.1638, 0.5878], ["Ga", 0.5071, 0.5058, 0.5913], ["Ga", 0.6647, 0.8394, 0.5894], ["Ga", 0.4956, 0.0007, 0.5897], ["Ga", 0.6633, 0.3291, 0.5925], ["Ga", 0.8344, 0.6694, 0.5876], ["Ga", 0.8358, 0.1734, 0.5888], ["N", 0.167, 0.6694, 0.5751], ["N", 0.3327, 0.998, 0.5742], ["N", 0.1689, 0.1682, 0.5744], ["N", 0.3425, 0.506, 0.5747], ["N", 0.4971, 0.8344, 0.5753], ["N", 0.5028, 0.3372, 0.5774], ["N", 0.6697, 0.6733, 0.5765], ["N", 0.8328, 0.0031, 0.5765], ["N", 0.6636, 0.1665, 0.5765], ["N", 0.8302, 0.4976, 0.5767], ["N", 0.9994, 0.8398, 0.5768], ["N", 0.0087, 0.3381, 0.5752], ["Ga", 0.167, 0.6673, 0.5345], ["Ga", 0.3334, 0.9995, 0.5342], ["Ga", 0.1666, 0.1666, 0.5344], ["Ga", 0.3347, 0.5006, 0.5345], ["Ga", 0.4994, 0.8337, 0.5347], ["Ga", 0.5008, 0.3343, 0.5357], ["Ga", 0.6663, 0.6674, 0.535], ["Ga", 0.8338, 0.0003, 0.5353], ["Ga", 0.6658, 0.1666, 0.5353], ["Ga", 0.8322, 0.4985, 0.5352], ["Ga", 0.0006, 0.8353, 0.5353], ["Ga", 0.0018, 0.334, 0.5346], ["N", 0.0, 0.5, 0.5214], ["N", 0.1667, 0.8333, 0.5214], ["N", 0.0, 0.0, 0.5214], ["N", 0.1667, 0.3333, 0.5214], ["N", 0.3333, 0.6667, 0.5214], ["N", 0.3333, 0.1667, 0.5214], ["N", 0.5, 0.5, 0.5214], ["N", 0.6667, 0.8333, 0.5214], ["N", 0.5, 0.0, 0.5214], ["N", 0.6667, 0.3333, 0.5214], ["N", 0.8333, 0.6667, 0.5214], ["N", 0.8333, 0.1667, 0.5214], ["Ga", 0.0, 0.5, 0.4803], ["Ga", 0.1667, 0.8333, 0.4803], ["Ga", 0.0, 0.0, 0.4803], ["Ga", 0.1667, 0.3333, 0.4803], ["Ga", 0.3333, 0.6667, 0.4803], ["Ga", 0.3333, 0.1667, 0.4803], ["Ga", 0.5, 0.5, 0.4803], ["Ga", 0.6667, 0.8333, 0.4803], ["Ga", 0.5, 0.0, 0.4803], ["Ga", 0.6667, 0.3333, 0.4803], ["Ga", 0.8333, 0.6667, 0.4803], ["Ga", 0.8333, 0.1667, 0.4803], ["N", 0.1667, 0.6667, 0.4668], ["N", 0.3333, 1.0, 0.4668], ["N", 0.1667, 0.1667, 0.4668], ["N", 0.3333, 0.5, 0.4668], ["N", 0.5, 0.8333, 0.4668], ["N", 0.5, 0.3333, 0.4668], ["N", 0.6667, 0.6667, 0.4668], ["N", 0.8333, 1.0, 0.4668], ["N", 0.6667, 0.1667, 0.4668], ["N", 0.8333, 0.5, 0.4668], ["N", 0.0, 0.8333, 0.4668], ["N", 1.0, 0.3333, 0.4668], ["Ga", 0.1667, 0.6667, 0.4257], ["Ga", 0.3333, 1.0, 0.4257], ["Ga", 0.1667, 0.1667, 0.4257], ["Ga", 0.3333, 0.5, 0.4257], ["Ga", 0.5, 0.8333, 0.4257], ["Ga", 0.5, 0.3333, 0.4257], ["Ga", 0.6667, 0.6667, 0.4257], ["Ga", 0.8333, 1.0, 0.4257], ["Ga", 0.6667, 0.1667, 0.4257], ["Ga", 0.8333, 0.5, 0.4257], ["Ga", 0.0, 0.8333, 0.4257], ["Ga", 1.0, 0.3333, 0.4257], ["N", 0.0, 0.5, 0.4123], ["N", 0.1667, 0.8333, 0.4123], ["N", 0.0, 0.0, 0.4123], ["N", 0.1667, 0.3333, 0.4123], ["N", 0.3333, 0.6667, 0.4123], ["N", 0.3333, 0.1667, 0.4123], ["N", 0.5, 0.5, 0.4123], ["N", 0.6667, 0.8333, 0.4123], ["N", 0.5, 0.0, 0.4123], ["N", 0.6667, 0.3333, 0.4123], ["N", 0.8333, 0.6667, 0.4123], ["N", 0.8333, 0.1667, 0.4123], ["Ga", 0.0, 0.5, 0.3712], ["Ga", 0.1667, 0.8333, 0.3712], ["Ga", 0.0, 0.0, 0.3712], ["Ga", 0.1667, 0.3333, 0.3712], ["Ga", 0.3333, 0.6667, 0.3712], ["Ga", 0.3333, 0.1667, 0.3712], ["Ga", 0.5, 0.5, 0.3712], ["Ga", 0.6667, 0.8333, 0.3712], ["Ga", 0.5, 0.0, 0.3712], ["Ga", 0.6667, 0.3333, 0.3712], ["Ga", 0.8333, 0.6667, 0.3712], ["Ga", 0.8333, 0.1667, 0.3712], ["N", 0.1667, 0.6667, 0.3577], ["N", 0.3333, 1.0, 0.3577], ["N", 0.1667, 0.1667, 0.3577], ["N", 0.3333, 0.5, 0.3577], ["N", 0.5, 0.8333, 0.3577], ["N", 0.5, 0.3333, 0.3577], ["N", 0.6667, 0.6667, 0.3577], ["N", 0.8333, 1.0, 0.3577], ["N", 0.6667, 0.1667, 0.3577], ["N", 0.8333, 0.5, 0.3577], ["N", 0.0, 0.8333, 0.3577], ["N", 1.0, 0.3333, 0.3577], ["H", 0.3333, 1.0, 0.3363], ["H", 0.1667, 0.1667, 0.3363], ["H", 0.3333, 0.5, 0.3363], ["H", 0.5, 0.8333, 0.3363], ["H", 0.6667, 0.6667, 0.3363], ["H", 0.6667, 0.1667, 0.3363], ["H", 0.8333, 0.5, 0.3363], ["H", 0.0, 0.8333, 0.3363], ["H", 1.0, 0.3333, 0.3363], ["Ga", 0.0038, 0.5022, 0.0053], ["Ga", 0.1722, 0.833, 0.9982], ["Ga", 0.995, 0.999, 0.999], ["Ga", 0.167, 0.334, 0.0009], ["Ga", 0.3441, 0.6609, 0.9942], ["Ga", 0.3283, 0.1616, 0.0033], ["Ga", 0.5031, 0.4982, 0.0033], ["Ga", 0.6853, 0.8378, 0.9963], ["Ga", 0.5061, 0.0064, 0.0001], ["Ga", 0.6665, 0.3308, 0.0058], ["Ga", 0.8387, 0.6931, 0.9976], ["Ga", 0.8358, 0.1703, 0.9991], ["N", 0.1767, 0.6664, 0.0109], ["N", 0.3347, 0.9961, 0.0137], ["N", 0.1615, 0.1651, 0.0144], ["N", 0.3343, 0.4998, 0.0139], ["N", 0.5072, 0.8346, 0.0097], ["N", 0.5006, 0.3279, 0.0157], ["N", 0.6675, 0.6683, 0.0144], ["N", 0.8346, 0.0062, 0.0139], ["N", 0.6738, 0.1699, 0.0153], ["N", 0.8349, 0.5095, 0.0091], ["N", 0.0121, 0.838, 0.0138], ["N", 0.9983, 0.3349, 0.0147], ["Ga", 0.1711, 0.6691, 0.0539], ["Ga", 0.3333, 0.9987, 0.0546], ["Ga", 0.1646, 0.1659, 0.0548], ["Ga", 0.3326, 0.5007, 0.0544], ["Ga", 0.5014, 0.8324, 0.0525], ["Ga", 0.4989, 0.3326, 0.0562], ["Ga", 0.6672, 0.6683, 0.0547], ["Ga", 0.8331, 0.0, 0.0543], ["Ga", 0.6678, 0.1651, 0.0557], ["Ga", 0.8337, 0.5029, 0.055], ["Ga", 0.0024, 0.8349, 0.0542], ["Ga", 0.9992, 0.3313, 0.0554], ["N", 0.0, 0.5, 0.068], ["N", 0.1667, 0.8333, 0.068], ["N", 0.0, 0.0, 0.068], ["N", 0.1667, 0.3333, 0.068], ["N", 0.3333, 0.6667, 0.068], ["N", 0.3333, 0.1667, 0.068], ["N", 0.5, 0.5, 0.068], ["N", 0.6667, 0.8333, 0.068], ["N", 0.5, 0.0, 0.068], ["N", 0.6667, 0.3333, 0.068], ["N", 0.8333, 0.6667, 0.068], ["N", 0.8333, 0.1667, 0.068], ["Ga", 0.0, 0.5, 0.1091], ["Ga", 0.1667, 0.8333, 0.1091], ["Ga", 0.0, 0.0, 0.1091], ["Ga", 0.1667, 0.3333, 0.1091], ["Ga", 0.3333, 0.6667, 0.1091], ["Ga", 0.3333, 0.1667, 0.1091], ["Ga", 0.5, 0.5, 0.1091], ["Ga", 0.6667, 0.8333, 0.1091], ["Ga", 0.5, 0.0, 0.1091], ["Ga", 0.6667, 0.3333, 0.1091], ["Ga", 0.8333, 0.6667, 0.1091], ["Ga", 0.8333, 0.1667, 0.1091], ["N", 0.1667, 0.6667, 0.1226], ["N", 0.3333, 1.0, 0.1226], ["N", 0.1667, 0.1667, 0.1226], ["N", 0.3333, 0.5, 0.1226], ["N", 0.5, 0.8333, 0.1226], ["N", 0.5, 0.3333, 0.1226], ["N", 0.6667, 0.6667, 0.1226], ["N", 0.8333, 1.0, 0.1226], ["N", 0.6667, 0.1667, 0.1226], ["N", 0.8333, 0.5, 0.1226], ["N", 0.0, 0.8333, 0.1226], ["N", 1.0, 0.3333, 0.1226], ["Ga", 0.1667, 0.6667, 0.1637], ["Ga", 0.3333, 1.0, 0.1637], ["Ga", 0.1667, 0.1667, 0.1637], ["Ga", 0.3333, 0.5, 0.1637], ["Ga", 0.5, 0.8333, 0.1637], ["Ga", 0.5, 0.3333, 0.1637], ["Ga", 0.6667, 0.6667, 0.1637], ["Ga", 0.8333, 1.0, 0.1637], ["Ga", 0.6667, 0.1667, 0.1637], ["Ga", 0.8333, 0.5, 0.1637], ["Ga", 0.0, 0.8333, 0.1637], ["Ga", 1.0, 0.3333, 0.1637], ["N", 0.0, 0.5, 0.1771], ["N", 0.1667, 0.8333, 0.1771], ["N", 0.0, 0.0, 0.1771], ["N", 0.1667, 0.3333, 0.1771], ["N", 0.3333, 0.6667, 0.1771], ["N", 0.3333, 0.1667, 0.1771], ["N", 0.5, 0.5, 0.1771], ["N", 0.6667, 0.8333, 0.1771], ["N", 0.5, 0.0, 0.1771], ["N", 0.6667, 0.3333, 0.1771], ["N", 0.8333, 0.6667, 0.1771], ["N", 0.8333, 0.1667, 0.1771], ["Ga", 0.0, 0.5, 0.2182], ["Ga", 0.1667, 0.8333, 0.2182], ["Ga", 0.0, 0.0, 0.2182], ["Ga", 0.1667, 0.3333, 0.2182], ["Ga", 0.3333, 0.6667, 0.2182], ["Ga", 0.3333, 0.1667, 0.2182], ["Ga", 0.5, 0.5, 0.2182], ["Ga", 0.6667, 0.8333, 0.2182], ["Ga", 0.5, 0.0, 0.2182], ["Ga", 0.6667, 0.3333, 0.2182], ["Ga", 0.8333, 0.6667, 0.2182], ["Ga", 0.8333, 0.1667, 0.2182], ["N", 0.1667, 0.6667, 0.2317], ["N", 0.3333, 1.0, 0.2317], ["N", 0.1667, 0.1667, 0.2317], ["N", 0.3333, 0.5, 0.2317], ["N", 0.5, 0.8333, 0.2317], ["N", 0.5, 0.3333, 0.2317], ["N", 0.6667, 0.6667, 0.2317], ["N", 0.8333, 1.0, 0.2317], ["N", 0.6667, 0.1667, 0.2317], ["N", 0.8333, 0.5, 0.2317], ["N", 0.0, 0.8333, 0.2317], ["N", 1.0, 0.3333, 0.2317], ["H", 0.3333, 1.0, 0.2531], ["H", 0.1667, 0.1667, 0.2531], ["H", 0.3333, 0.5, 0.2531], ["H", 0.5, 0.8333, 0.2531], ["H", 0.6667, 0.6667, 0.2531], ["H", 0.6667, 0.1667, 0.2531], ["H", 0.8333, 0.5, 0.2531], ["H", 0.0, 0.8333, 0.2531], ["H", 1.0, 0.3333, 0.2531], ["O", 0.0316, 0.0943, 0.9572], ["Si", 0.9271, 0.7775, 0.6876], ["O", 0.7095, 0.5384, 0.8362], ["Si", 0.9094, 0.1743, 0.7508], ["N", 0.3233, 0.0196, 0.6779], ["Si", 0.6682, 0.6593, 0.8967], ["O", 0.1533, 0.6887, 0.7137], ["Si", 0.6674, 0.7332, 0.7071], ["N", 0.5411, 0.3673, 0.7942], ["O", 0.1752, 0.3523, 0.8603], ["O", 0.3298, 0.1222, 0.7742], ["Si", 0.0313, 0.4457, 0.7854], ["Si", 0.4887, 0.768, 0.9321], ["N", 0.9751, 0.6643, 0.6737], ["Si", 0.3714, 0.5128, 0.6394], ["Si", 0.5085, 0.1154, 0.9345], ["Si", 0.4584, 0.1874, 0.7959], ["N", 0.6319, 0.0882, 0.916], ["O", 0.1646, 0.8098, 0.9597], ["Si", 0.7653, 0.3022, 0.7175], ["O", 0.344, 0.0101, 0.9267], ["N", 0.679, 0.2857, 0.8494], ["Si", 0.2048, 0.1839, 0.6378], ["N", 0.0278, 0.0799, 0.6294], ["Si", 0.3659, 0.5887, 0.7034], ["Si", 0.7399, 0.6897, 0.7674], ["N", 0.1483, 0.8209, 0.6298], ["Si", 0.1663, 0.3108, 0.6838], ["Si", 0.7302, 0.2376, 0.7789], ["N", 0.9063, 0.2361, 0.8492], ["O", 0.3297, 0.3947, 0.7633], ["N", 0.138, 0.4895, 0.8148], ["Si", 0.7328, 0.0362, 0.6977], ["N", 0.1903, 0.8393, 0.7609], ["N", 0.658, 0.8764, 0.7146], ["Si", 0.2048, 0.4001, 0.7453], ["O", 0.1369, 0.3591, 0.9641], ["N", 0.8592, 0.2104, 0.6268], ["O", 0.9569, 0.5042, 0.8497], ["O", 0.2359, 0.7059, 0.8566], ["Si", 0.0275, 0.2481, 0.878], ["N", 0.4348, 0.8148, 0.9024], ["Si", 0.2791, 0.0106, 0.7482], ["N", 0.8416, 0.8323, 0.9707], ["O", 0.8214, 0.0322, 0.6712], ["N", 0.0461, 0.3355, 0.7619], ["N", 0.4375, 0.9496, 0.6296], ["Si", 0.1098, 0.6093, 0.8348], ["Si", 0.5644, 0.9743, 0.8886], ["Si", 0.1955, 0.0528, 0.6913], ["O", 0.0486, 0.9263, 0.7911], ["O", 0.7402, 0.7276, 0.7366], ["Si", 0.4942, 0.8586, 0.7117], ["N", 0.0333, 0.2971, 0.6652], ["Si", 0.477, 0.0937, 0.6979], ["N", 0.3519, 0.6522, 0.6293], ["Si", 0.6416, 0.4137, 0.8597], ["O", 0.6034, 0.8993, 0.9523], ["Si", 0.0158, 0.2376, 0.9449], ["O", 0.8975, 0.4613, 0.717], ["O", 0.9651, 0.0645, 0.7588], ["N", 0.5418, 0.557, 0.633], ["Si", 0.9913, 0.6195, 0.707], ["O", 0.8385, 0.6582, 0.6287], ["N", 0.5652, 0.6707, 0.92], ["O", 0.0928, 0.5903, 0.7669], ["O", 0.3099, 0.1746, 0.9658], ["Si", 0.441, 0.4485, 0.7889], ["O", 0.1926, 0.0502, 0.7255], ["N", 0.8284, 0.1799, 0.7191], ["N", 0.5006, 0.4671, 0.9655], ["O", 0.7848, 0.7887, 0.8798], ["O", 0.3521, 0.4345, 0.817], ["Si", 0.9379, 0.1111, 0.835], ["N", 0.8459, 0.1745, 0.9594], ["N", 0.4446, 0.9929, 0.8689], ["N", 0.6497, 0.5047, 0.8905], ["Si", 0.9437, 0.3623, 0.6456], ["O", 0.6748, 0.4807, 0.669], ["Si", 0.2243, 0.705, 0.7446], ["O", 0.4049, 0.7353, 0.6882], ["Si", 0.1875, 0.3663, 0.826], ["N", 0.3744, 0.3807, 0.9201], ["Si", 0.679, 0.3404, 0.6629], ["O", 0.5781, 0.1454, 0.7923], ["Si", 0.055, 0.7805, 0.7861], ["Si", 0.4922, 0.353, 0.9018], ["Si", 0.3082, 0.8216, 0.8817], ["Si", 0.4918, 0.1519, 0.854], ["O", 0.7842, 0.1285, 0.7735], ["Si", 0.9325, 0.9387, 0.9427], ["Si", 0.4738, 0.8213, 0.6343], ["O", 0.941, 0.7265, 0.7195], ["O", 0.0889, 0.7183, 0.8145], ["Si", 0.3006, 0.9726, 0.6414], ["N", 0.2998, 0.1131, 0.626], ["N", 0.563, 0.0056, 0.6923], ["O", 0.6316, 0.2926, 0.6311], ["O", 0.0376, 0.9377, 0.6819], ["N", 0.8239, 0.9699, 0.9208], ["N", 0.6001, 0.6079, 0.7876], ["N", 0.2601, 0.353, 0.6253], ["Si", 0.8499, 0.3437, 0.8374], ["O", 0.3956, 0.1192, 0.8262], ["O", 0.1656, 0.3002, 0.7177], ["Si", 0.9298, 0.1349, 0.647], ["O", 0.5365, 0.1045, 0.9672], ["O", 0.6322, 0.8636, 0.6278], ["O", 0.6873, 0.9593, 0.8732], ["O", 0.0433, 0.9053, 0.9263], ["N", 0.0856, 0.1957, 0.8127], ["N", 0.8583, 0.368, 0.7999], ["O", 0.3037, 0.4776, 0.6759], ["Si", 0.4198, 0.3089, 0.9492], ["Si", 0.0121, 0.6665, 0.64], ["N", 0.0064, 0.5177, 0.6282], ["N", 0.9716, 0.0683, 0.8679], ["Si", 0.1813, 0.8846, 0.9298], ["O", 0.1764, 0.8012, 0.9005], ["N", 0.0199, 0.2727, 0.9113], ["N", 0.3786, 0.6394, 0.9545], ["N", 0.6183, 0.2593, 0.6955], ["O", 0.8347, 0.3629, 0.6683], ["Si", 0.6935, 0.5272, 0.8026], ["N", 0.2714, 0.5627, 0.7328], ["O", 0.5142, 0.5932, 0.7082], ["O", 0.4242, 0.064, 0.7306], ["O", 0.8603, 0.9808, 0.8124], ["Si", 0.8255, 0.9546, 0.8852], ["Si", 0.0021, 0.0447, 0.7916], ["Si", 0.4378, 0.5316, 0.9407], ["N", 0.7599, 0.7362, 0.6783], ["Si", 0.7343, 0.0473, 0.9376], ["N", 0.5311, 0.2767, 0.929], ["O", 0.3982, 0.8219, 0.7395], ["N", 0.4719, 0.2821, 0.8695], ["Si", 0.6956, 0.6111, 0.6505], ["N", 0.8531, 0.6566, 0.7843], ["N", 0.2187, 0.1987, 0.6741], ["O", 0.713, 0.302, 0.7498]]}, "structure_after_r2scan": {"lattice_angstrom": [[9.567, 5.524, 0.0], [-9.567, 5.524, 0.0], [0.0, 0.0, 47.605]], "sites_fractional": [["Ga", 0.0015, 0.4989, 0.5885], ["Ga", 0.1637, 0.8327, 0.5893], ["Ga", 0.0003, 0.009, 0.5913], ["Ga", 0.1765, 0.3352, 0.5886], ["Ga", 0.3277, 0.6605, 0.5883], ["Ga", 0.3314, 0.161, 0.5881], ["Ga", 0.5055, 0.5036, 0.5914], ["Ga", 0.6626, 0.8373, 0.5893], ["Ga", 0.4929, 0.998, 0.5898], ["Ga", 0.6613, 0.3268, 0.5924], ["Ga", 0.8322, 0.6673, 0.588], ["Ga", 0.8337, 0.1711, 0.5889], ["N", 0.1654, 0.6669, 0.5753], ["N", 0.3302, 0.9954, 0.5744], ["N", 0.1671, 0.1662, 0.5745], ["N", 0.3409, 0.5035, 0.5749], ["N", 0.4949, 0.832, 0.5755], ["N", 0.5005, 0.3348, 0.5775], ["N", 0.6679, 0.6714, 0.5766], ["N", 0.8307, 0.001, 0.5765], ["N", 0.6616, 0.1644, 0.5765], ["N", 0.8285, 0.4961, 0.5768], ["N", 0.9973, 0.8374, 0.5768], ["N", 0.0072, 0.3361, 0.5754], ["Ga", 0.1669, 0.667, 0.5346], ["Ga", 0.3331, 0.9992, 0.5343], ["Ga", 0.1664, 0.1664, 0.5345], ["Ga", 0.3345, 0.5004, 0.5346], ["Ga", 0.4991, 0.8335, 0.5348], ["Ga", 0.5005, 0.334, 0.5358], ["Ga", 0.6662, 0.6672, 0.5351], ["Ga", 0.8335, 0.0001, 0.5353], ["Ga", 0.6654, 0.1664, 0.5354], ["Ga", 0.8319, 0.4984, 0.5353], ["Ga", 0.0001, 0.835, 0.5354], ["Ga", 0.0017, 0.3339, 0.5348], ["N", 0.0, 0.5, 0.5214], ["N", 0.1667, 0.8333, 0.5214], ["N", 0.0, 0.0, 0.5214], ["N", 0.1667, 0.3333, 0.5214], ["N", 0.3333, 0.6667, 0.5214], ["N", 0.3333, 0.1667, 0.5214], ["N", 0.5, 0.5, 0.5214], ["N", 0.6667, 0.8333, 0.5214], ["N", 0.5, 0.0, 0.5214], ["N", 0.6667, 0.3333, 0.5214], ["N", 0.8333, 0.6667, 0.5214], ["N", 0.8333, 0.1667, 0.5214], ["Ga", 0.0, 0.5, 0.4803], ["Ga", 0.1667, 0.8333, 0.4803], ["Ga", 0.0, 0.0, 0.4803], ["Ga", 0.1667, 0.3333, 0.4803], ["Ga", 0.3333, 0.6667, 0.4803], ["Ga", 0.3333, 0.1667, 0.4803], ["Ga", 0.5, 0.5, 0.4803], ["Ga", 0.6667, 0.8333, 0.4803], ["Ga", 0.5, 0.0, 0.4803], ["Ga", 0.6667, 0.3333, 0.4803], ["Ga", 0.8333, 0.6667, 0.4803], ["Ga", 0.8333, 0.1667, 0.4803], ["N", 0.1667, 0.6667, 0.4668], ["N", 0.3333, 1.0, 0.4668], ["N", 0.1667, 0.1667, 0.4668], ["N", 0.3333, 0.5, 0.4668], ["N", 0.5, 0.8333, 0.4668], ["N", 0.5, 0.3333, 0.4668], ["N", 0.6667, 0.6667, 0.4668], ["N", 0.8333, 1.0, 0.4668], ["N", 0.6667, 0.1667, 0.4668], ["N", 0.8333, 0.5, 0.4668], ["N", 0.0, 0.8333, 0.4668], ["N", 1.0, 0.3333, 0.4668], ["Ga", 0.1667, 0.6667, 0.4257], ["Ga", 0.3333, 1.0, 0.4257], ["Ga", 0.1667, 0.1667, 0.4257], ["Ga", 0.3333, 0.5, 0.4257], ["Ga", 0.5, 0.8333, 0.4257], ["Ga", 0.5, 0.3333, 0.4257], ["Ga", 0.6667, 0.6667, 0.4257], ["Ga", 0.8333, 1.0, 0.4257], ["Ga", 0.6667, 0.1667, 0.4257], ["Ga", 0.8333, 0.5, 0.4257], ["Ga", 0.0, 0.8333, 0.4257], ["Ga", 1.0, 0.3333, 0.4257], ["N", 0.0, 0.5, 0.4123], ["N", 0.1667, 0.8333, 0.4123], ["N", 0.0, 0.0, 0.4123], ["N", 0.1667, 0.3333, 0.4123], ["N", 0.3333, 0.6667, 0.4123], ["N", 0.3333, 0.1667, 0.4123], ["N", 0.5, 0.5, 0.4123], ["N", 0.6667, 0.8333, 0.4123], ["N", 0.5, 0.0, 0.4123], ["N", 0.6667, 0.3333, 0.4123], ["N", 0.8333, 0.6667, 0.4123], ["N", 0.8333, 0.1667, 0.4123], ["Ga", 0.0, 0.5, 0.3712], ["Ga", 0.1667, 0.8333, 0.3712], ["Ga", 0.0, 0.0, 0.3712], ["Ga", 0.1667, 0.3333, 0.3712], ["Ga", 0.3333, 0.6667, 0.3712], ["Ga", 0.3333, 0.1667, 0.3712], ["Ga", 0.5, 0.5, 0.3712], ["Ga", 0.6667, 0.8333, 0.3712], ["Ga", 0.5, 0.0, 0.3712], ["Ga", 0.6667, 0.3333, 0.3712], ["Ga", 0.8333, 0.6667, 0.3712], ["Ga", 0.8333, 0.1667, 0.3712], ["N", 0.1667, 0.6667, 0.3577], ["N", 0.3333, 1.0, 0.3577], ["N", 0.1667, 0.1667, 0.3577], ["N", 0.3333, 0.5, 0.3577], ["N", 0.5, 0.8333, 0.3577], ["N", 0.5, 0.3333, 0.3577], ["N", 0.6667, 0.6667, 0.3577], ["N", 0.8333, 1.0, 0.3577], ["N", 0.6667, 0.1667, 0.3577], ["N", 0.8333, 0.5, 0.3577], ["N", 0.0, 0.8333, 0.3577], ["N", 1.0, 0.3333, 0.3577], ["H", 0.3333, 1.0, 0.3363], ["H", 0.1667, 0.1667, 0.3363], ["H", 0.3333, 0.5, 0.3363], ["H", 0.5, 0.8333, 0.3363], ["H", 0.6667, 0.6667, 0.3363], ["H", 0.6667, 0.1667, 0.3363], ["H", 0.8333, 0.5, 0.3363], ["H", 0.0, 0.8333, 0.3363], ["H", 1.0, 0.3333, 0.3363], ["Ga", 0.002, 0.5006, 0.0046], ["Ga", 0.1687, 0.8306, 0.9984], ["Ga", 0.9934, 0.9985, 0.9988], ["Ga", 0.1651, 0.3335, 0.0006], ["Ga", 0.3422, 0.6601, 0.9946], ["Ga", 0.3263, 0.161, 0.003], ["Ga", 0.5006, 0.496, 0.003], ["Ga", 0.6838, 0.8361, 0.9964], ["Ga", 0.5053, 0.0072, 0.9998], ["Ga", 0.6618, 0.3248, 0.0038], ["Ga", 0.8363, 0.6912, 0.9972], ["Ga", 0.8337, 0.1683, 0.9992], ["N", 0.1745, 0.6651, 0.0113], ["N", 0.3328, 0.9951, 0.0134], ["N", 0.16, 0.165, 0.0143], ["N", 0.3324, 0.4987, 0.014], ["N", 0.5058, 0.8348, 0.0098], ["N", 0.4991, 0.3262, 0.0154], ["N", 0.6651, 0.666, 0.0143], ["N", 0.8335, 0.0045, 0.014], ["N", 0.6725, 0.1678, 0.0155], ["N", 0.8319, 0.5061, 0.0088], ["N", 0.0095, 0.837, 0.0138], ["N", 0.9966, 0.3336, 0.0147], ["Ga", 0.1706, 0.6686, 0.0538], ["Ga", 0.3331, 0.9986, 0.0544], ["Ga", 0.1644, 0.166, 0.0547], ["Ga", 0.3324, 0.5005, 0.0544], ["Ga", 0.5013, 0.8328, 0.0524], ["Ga", 0.4992, 0.3325, 0.0558], ["Ga", 0.6668, 0.6679, 0.0546], ["Ga", 0.833, 0.0, 0.0543], ["Ga", 0.6678, 0.1656, 0.0556], ["Ga", 0.8327, 0.5023, 0.0544], ["Ga", 0.002, 0.8348, 0.0542], ["Ga", 0.9991, 0.3314, 0.0552], ["N", 0.0, 0.5, 0.068], ["N", 0.1667, 0.8333, 0.068], ["N", 0.0, 0.0, 0.068], ["N", 0.1667, 0.3333, 0.068], ["N", 0.3333, 0.6667, 0.068], ["N", 0.3333, 0.1667, 0.068], ["N", 0.5, 0.5, 0.068], ["N", 0.6667, 0.8333, 0.068], ["N", 0.5, 0.0, 0.068], ["N", 0.6667, 0.3333, 0.068], ["N", 0.8333, 0.6667, 0.068], ["N", 0.8333, 0.1667, 0.068], ["Ga", 0.0, 0.5, 0.1091], ["Ga", 0.1667, 0.8333, 0.1091], ["Ga", 0.0, 0.0, 0.1091], ["Ga", 0.1667, 0.3333, 0.1091], ["Ga", 0.3333, 0.6667, 0.1091], ["Ga", 0.3333, 0.1667, 0.1091], ["Ga", 0.5, 0.5, 0.1091], ["Ga", 0.6667, 0.8333, 0.1091], ["Ga", 0.5, 0.0, 0.1091], ["Ga", 0.6667, 0.3333, 0.1091], ["Ga", 0.8333, 0.6667, 0.1091], ["Ga", 0.8333, 0.1667, 0.1091], ["N", 0.1667, 0.6667, 0.1226], ["N", 0.3333, 1.0, 0.1226], ["N", 0.1667, 0.1667, 0.1226], ["N", 0.3333, 0.5, 0.1226], ["N", 0.5, 0.8333, 0.1226], ["N", 0.5, 0.3333, 0.1226], ["N", 0.6667, 0.6667, 0.1226], ["N", 0.8333, 1.0, 0.1226], ["N", 0.6667, 0.1667, 0.1226], ["N", 0.8333, 0.5, 0.1226], ["N", 0.0, 0.8333, 0.1226], ["N", 1.0, 0.3333, 0.1226], ["Ga", 0.1667, 0.6667, 0.1637], ["Ga", 0.3333, 1.0, 0.1637], ["Ga", 0.1667, 0.1667, 0.1637], ["Ga", 0.3333, 0.5, 0.1637], ["Ga", 0.5, 0.8333, 0.1637], ["Ga", 0.5, 0.3333, 0.1637], ["Ga", 0.6667, 0.6667, 0.1637], ["Ga", 0.8333, 1.0, 0.1637], ["Ga", 0.6667, 0.1667, 0.1637], ["Ga", 0.8333, 0.5, 0.1637], ["Ga", 0.0, 0.8333, 0.1637], ["Ga", 1.0, 0.3333, 0.1637], ["N", 0.0, 0.5, 0.1771], ["N", 0.1667, 0.8333, 0.1771], ["N", 0.0, 0.0, 0.1771], ["N", 0.1667, 0.3333, 0.1771], ["N", 0.3333, 0.6667, 0.1771], ["N", 0.3333, 0.1667, 0.1771], ["N", 0.5, 0.5, 0.1771], ["N", 0.6667, 0.8333, 0.1771], ["N", 0.5, 0.0, 0.1771], ["N", 0.6667, 0.3333, 0.1771], ["N", 0.8333, 0.6667, 0.1771], ["N", 0.8333, 0.1667, 0.1771], ["Ga", 0.0, 0.5, 0.2182], ["Ga", 0.1667, 0.8333, 0.2182], ["Ga", 0.0, 0.0, 0.2182], ["Ga", 0.1667, 0.3333, 0.2182], ["Ga", 0.3333, 0.6667, 0.2182], ["Ga", 0.3333, 0.1667, 0.2182], ["Ga", 0.5, 0.5, 0.2182], ["Ga", 0.6667, 0.8333, 0.2182], ["Ga", 0.5, 0.0, 0.2182], ["Ga", 0.6667, 0.3333, 0.2182], ["Ga", 0.8333, 0.6667, 0.2182], ["Ga", 0.8333, 0.1667, 0.2182], ["N", 0.1667, 0.6667, 0.2317], ["N", 0.3333, 1.0, 0.2317], ["N", 0.1667, 0.1667, 0.2317], ["N", 0.3333, 0.5, 0.2317], ["N", 0.5, 0.8333, 0.2317], ["N", 0.5, 0.3333, 0.2317], ["N", 0.6667, 0.6667, 0.2317], ["N", 0.8333, 1.0, 0.2317], ["N", 0.6667, 0.1667, 0.2317], ["N", 0.8333, 0.5, 0.2317], ["N", 0.0, 0.8333, 0.2317], ["N", 1.0, 0.3333, 0.2317], ["H", 0.3333, 1.0, 0.2531], ["H", 0.1667, 0.1667, 0.2531], ["H", 0.3333, 0.5, 0.2531], ["H", 0.5, 0.8333, 0.2531], ["H", 0.6667, 0.6667, 0.2531], ["H", 0.6667, 0.1667, 0.2531], ["H", 0.8333, 0.5, 0.2531], ["H", 0.0, 0.8333, 0.2531], ["H", 1.0, 0.3333, 0.2531], ["O", 0.0239, 0.0917, 0.9576], ["Si", 0.92, 0.7693, 0.6883], ["O", 0.6997, 0.5295, 0.8356], ["Si", 0.8991, 0.1647, 0.7509], ["N", 0.314, 0.011, 0.6779], ["Si", 0.6563, 0.6545, 0.8963], ["O", 0.1447, 0.6749, 0.7136], ["Si", 0.6628, 0.7287, 0.7082], ["N", 0.5296, 0.3548, 0.7944], ["O", 0.1651, 0.344, 0.8603], ["O", 0.3198, 0.1102, 0.7741], ["Si", 0.0206, 0.4366, 0.7856], ["Si", 0.4814, 0.7659, 0.9324], ["N", 0.9674, 0.6565, 0.6741], ["Si", 0.3675, 0.5079, 0.6399], ["Si", 0.5042, 0.1162, 0.9349], ["Si", 0.4478, 0.1754, 0.7959], ["N", 0.6249, 0.0864, 0.9164], ["O", 0.1523, 0.801, 0.9601], ["Si", 0.7554, 0.293, 0.7176], ["O", 0.3397, 0.0024, 0.9291], ["N", 0.6678, 0.2785, 0.8497], ["Si", 0.1994, 0.1788, 0.6381], ["N", 0.023, 0.0755, 0.6294], ["Si", 0.3613, 0.5792, 0.7049], ["Si", 0.7333, 0.6807, 0.7675], ["N", 0.1416, 0.8154, 0.6297], ["Si", 0.16, 0.3041, 0.6843], ["Si", 0.7192, 0.2272, 0.7789], ["N", 0.8961, 0.2277, 0.8489], ["O", 0.3171, 0.3793, 0.7638], ["N", 0.1272, 0.4802, 0.8151], ["Si", 0.7238, 0.0287, 0.6975], ["N", 0.1799, 0.8282, 0.7606], ["N", 0.6502, 0.8706, 0.7147], ["Si", 0.1941, 0.3889, 0.746], ["O", 0.1325, 0.3569, 0.9639], ["N", 0.8547, 0.2055, 0.6269], ["O", 0.9461, 0.4952, 0.8497], ["O", 0.2235, 0.6964, 0.8575], ["Si", 0.0175, 0.2415, 0.8779], ["N", 0.4261, 0.8118, 0.9029], ["Si", 0.2695, 0.9996, 0.748], ["N", 0.8367, 0.8286, 0.9705], ["O", 0.8146, 0.0263, 0.6713], ["N", 0.0347, 0.3257, 0.7622], ["N", 0.4312, 0.9438, 0.6293], ["Si", 0.0997, 0.6004, 0.835], ["Si", 0.5551, 0.9709, 0.8891], ["Si", 0.187, 0.0444, 0.6915], ["O", 0.0372, 0.9152, 0.7911], ["O", 0.7436, 0.7347, 0.7375], ["Si", 0.4859, 0.8505, 0.7121], ["N", 0.0285, 0.292, 0.6653], ["Si", 0.468, 0.085, 0.6977], ["N", 0.3482, 0.6476, 0.6298], ["Si", 0.6294, 0.4065, 0.8592], ["O", 0.5967, 0.8987, 0.9524], ["Si", 0.01, 0.2354, 0.9449], ["O", 0.8869, 0.4527, 0.7176], ["O", 0.9556, 0.0557, 0.759], ["N", 0.538, 0.5528, 0.6332], ["Si", 0.983, 0.6098, 0.7072], ["O", 0.8338, 0.6542, 0.6291], ["N", 0.5541, 0.6662, 0.9198], ["O", 0.0848, 0.5814, 0.7673], ["O", 0.302, 0.171, 0.9656], ["Si", 0.4316, 0.4377, 0.7889], ["O", 0.1838, 0.0417, 0.7256], ["N", 0.8191, 0.172, 0.7191], ["N", 0.4895, 0.4618, 0.9652], ["O", 0.7754, 0.7844, 0.88], ["O", 0.344, 0.4279, 0.8171], ["Si", 0.9292, 0.103, 0.8349], ["N", 0.8406, 0.173, 0.9595], ["N", 0.4345, 0.9874, 0.8695], ["N", 0.6334, 0.499, 0.8894], ["Si", 0.938, 0.3569, 0.6459], ["O", 0.669, 0.474, 0.6691], ["Si", 0.2154, 0.6941, 0.7448], ["O", 0.398, 0.7236, 0.6892], ["Si", 0.1787, 0.3582, 0.8259], ["N", 0.3631, 0.3776, 0.92], ["Si", 0.673, 0.3336, 0.6629], ["O", 0.5681, 0.134, 0.7926], ["Si", 0.0449, 0.7696, 0.786], ["Si", 0.4766, 0.3478, 0.9006], ["Si", 0.2989, 0.8154, 0.8819], ["Si", 0.4801, 0.1451, 0.8538], ["O", 0.7735, 0.1186, 0.7735], ["Si", 0.9265, 0.9362, 0.9427], ["Si", 0.4696, 0.8173, 0.6346], ["O", 0.9344, 0.7173, 0.72], ["O", 0.0812, 0.7105, 0.8146], ["Si", 0.2939, 0.9663, 0.6415], ["N", 0.2946, 0.1081, 0.6262], ["N", 0.5528, 0.9959, 0.6919], ["O", 0.6281, 0.2894, 0.6308], ["O", 0.0292, 0.9292, 0.6821], ["N", 0.8168, 0.9665, 0.921], ["N", 0.5914, 0.5954, 0.7867], ["N", 0.2563, 0.3487, 0.6257], ["Si", 0.8386, 0.335, 0.8374], ["O", 0.3836, 0.1073, 0.8261], ["O", 0.1549, 0.2904, 0.7181], ["Si", 0.9242, 0.1293, 0.6473], ["O", 0.5402, 0.1199, 0.9681], ["O", 0.6273, 0.8588, 0.6277], ["O", 0.6773, 0.9543, 0.8739], ["O", 0.0424, 0.9085, 0.9269], ["N", 0.0768, 0.1869, 0.8128], ["N", 0.8463, 0.3591, 0.7999], ["O", 0.3009, 0.469, 0.677], ["Si", 0.4091, 0.3045, 0.9484], ["Si", 0.0053, 0.6611, 0.6404], ["N", 0.9995, 0.5123, 0.6284], ["N", 0.9622, 0.0626, 0.8682], ["Si", 0.1753, 0.8805, 0.9304], ["O", 0.1694, 0.799, 0.9011], ["N", 0.0108, 0.2672, 0.9112], ["N", 0.3733, 0.6384, 0.9551], ["N", 0.6101, 0.2506, 0.6952], ["O", 0.8287, 0.3566, 0.6685], ["Si", 0.6848, 0.5137, 0.8019], ["N", 0.2638, 0.5525, 0.7339], ["O", 0.5108, 0.5871, 0.7104], ["O", 0.4145, 0.0535, 0.7303], ["O", 0.8514, 0.9725, 0.8126], ["Si", 0.8161, 0.9499, 0.8855], ["Si", 0.9932, 0.0357, 0.7917], ["Si", 0.4274, 0.5278, 0.9406], ["N", 0.753, 0.7287, 0.6792], ["Si", 0.729, 0.0459, 0.9375], ["N", 0.517, 0.2712, 0.9275], ["O", 0.3896, 0.8116, 0.7398], ["N", 0.4588, 0.2759, 0.8686], ["Si", 0.6906, 0.6058, 0.6512], ["N", 0.8453, 0.6445, 0.784], ["N", 0.211, 0.1911, 0.6745], ["O", 0.7, 0.2902, 0.7498]]}, "definitions": "The barrier for holes is the channel's valence edge less the insulator's, and that for electrons is the insulator's conduction edge less the channel's. By our own rule, the glass's valence edge passes over one filled level for every 20 anions, which in oxides usually puts it 0.2 to 0.7 eV under the highest, and with nitrogen can put it further. Its conduction edge passes over up to as many empty levels that are spread over fewer than ten atoms.", "run_times": ["r²SCAN and HSE06 on the channel's crystal (4 atoms): 11 s on 16 vCPUs (Intel Xeon).", "melt, quench and vibrations of the glass with PET-MAD, 6 runs (125 atoms): 1,807 to 3,124 s each on 4 vCPUs (AMD EPYC).", "r²SCAN relaxation of the glass in the DFT code, 5 runs (125 atoms): 89 to 434 s each on 16 vCPUs (AMD EPYC).", "levels of the glass in the DFT code, once with HSE06 and twice with dielectric-dependent PBE0, 5 runs (125 atoms): 281 to 481 s each on 16 vCPUs (AMD EPYC, Intel Xeon).", "r²SCAN relaxation of the glass in the DFT code, with no result: 279 s on 16 vCPUs (AMD EPYC).", "melt and quench of the insulator on the channel with PET-MAD, 10 runs (308 atoms): 1,263 to 2,426 s each on 16 vCPUs (AMD EPYC).", "r²SCAN relaxation of the stack in the DFT code, 10 runs (398 atoms): 391 to 1,779 s each on 16 vCPUs (AMD EPYC, Intel Xeon)."]}